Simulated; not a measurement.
{"formula": "Nb14WMn", "space_group": "P4/mmm", "property": "magnetic ground state among collinear orders", "method": {"name": "r²SCAN", "program": "dft", "known_error": "On metals of V to Ni other than oxides and halides in our tests, it told rightly whether a magnet has a net moment or is an antiferromagnet in 82 of 96, made strong magnets' net moments 14% too large on average, and gave moments to 13 of 22 that have no magnetic order. Its competing phases and elements may have used any of our builds. Put on one zero, their energies agreed within 0.13 meV per atom in nine of ten, but about one magnetic run in fifty ended in another state."}, "notes": ["The moments are spins alone, and a site's is that within a sphere whose radius is about 0.4 of its atom's shortest bond.", "A label such as Nb2 counts that element's sites, in the structure's order.", "The values with spin–orbit coupling rest on a further run, with no atom moved and the spins started along c. All the others leave it out.", "Plain r²SCAN's moments in the antiferromagnetic metals that we tested were about right where the measured ones are large, but 1 to 2 μB too high where those are about 2 μB or less. Plain r²SCAN also gives moments, small or large, to many metals that have no magnetic order."], "caution": "Some of these results are doubtful; see the notes after them.", "values": {"magnetic_order": "antiferromagnetic", "kind_of_order_is_decided_in_this_method": true, "net_moment_μB_per_formula_unit": 0.0, "site_moments_μB": {"Nb2": [0.06, -0.06], "Nb5": [0.12, -0.12], "Mn": [3.49, -3.49]}, "with_spin_orbit": {"sizes_of_spin_moments_μB": {"Mn": 3.44}}, "without_it_on_the_same_k_points": {"sizes_of_spin_moments_μB": {"Mn": 3.44}}, "list_of_orders": [{"order": "the ground state's order (spins opposed in all of the Mn–Mn pairs at 6.55 Å and none at 6.57 Å)", "energy_meV_per_magnetic_atom": -29}, {"order": "spins opposed in half of the Mn–Mn pairs at 6.55 Å and all at 6.57 Å", "energy_meV_per_magnetic_atom": -0.4}, {"order": "parallel spins", "energy_meV_per_magnetic_atom": 0}, {"order": "spins opposed in half of the Mn–Mn pairs at 6.55 Å and none at 6.57 Å", "energy_meV_per_magnetic_atom": 2.6}]}, "structure": {"cell": {"a": 6.554, "c": 6.572}, "sites": [["Nb", "1a", 0, 0, 0], ["Nb", "1c", 0.5, 0.5, 0], ["Nb", "2e", 0, 0.5, 0.5], ["Nb", "2f", 0, 0.5, 0], ["Nb", "8r", 0.2469, 0.2469, 0.2519], ["W", "1b", 0, 0, 0.5], ["Mn", "1d", 0.5, 0.5, 0.5]], "relaxed_in": "r²SCAN", "starting_structure": "a calculated one from the Alexandria database"}, "ground_state": {"method": "r²SCAN", "program": "dft", "energy_above_hull_meV_per_atom": 17}, "notes_on_the_results": {"notes": ["By their coarse meshes of k-points, the list's energies can be several meV off.", "Spins are opposed in all of the Mn–Mn pairs at 6.55 Å and in none at 6.57 Å. The spins form alternating (110) layers, 4.6 Å apart. With its spins parallel, the net moment is 2.35 μB per formula unit, which counts the spin outside the spheres too.", "This is the lowest state found from six collinear starts. The list's distances and energies, per Mn, are from rougher runs with fewer k-points, on the structure relaxed from parallel spins. With the two compared states relaxed and with the full k-points, this state lies 11.9 meV per Mn below parallel spins. The list leaves out further states, from +16.4 up."]}}